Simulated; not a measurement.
{"formula": "BaLaAgTe3", "space_group": "P2_1/m", "property": "infrared spectrum", "method": {"name": "r²SCAN+rVV10, from the harmonic vibrations at Γ and the Born charges, with the response to a field in r²SCAN", "program": "dft", "known_error": "In our tests of r²SCAN on 200 measured infrared and Raman lines of 41 crystals, half of the frequencies were within 1.6% and nine in ten within 7%, soft ones worst, but no intensity was compared with a measurement."}, "notes": ["By symmetry, the optical modes are 12Ag + 6Bg, seen in Raman spectra alone; and 5Au + 10Bu, seen in infrared spectra alone.", "Only a few kinds of bond are examined in naming a mode's motion, so it may also stretch others.", "The lines are at their harmonic, transverse frequencies. Stability away from Γ wasn't calculated. Intensities are areas, averaged over directions and for a mole of the formula as it's written. A relative one has the largest as 100, and is null where symmetry forbids the line. Brackets give the direction of the field that is absorbed. Only the main shares of the kinetic energy are given.", "The values leave out spin–orbit coupling.", "The remaining notes are on the crystal's structure and ground state.", "r²SCAN+rVV10 puts Cu's and Ag's filled d levels too high, so such a compound's gap is typically 0.6 to 1.1 eV too narrow, and can close.", "With spin–orbit coupling a gap in r²SCAN+rVV10 is usually too narrow, so it needn't be nearer the real one than the gap without."], "values": {"infrared_active_lines": 15, "strongest_line_cm-1": 115, "its_intensity_km_per_mol": 327, "total_intensity_km_per_mol": 963, "highest_polar_longitudinal_frequency_cm-1": 164, "lines": [{"frequency_cm-1": 32, "symmetry": "Bu (⊥ b)", "relative_intensity": 1, "raman_active": false, "kinetic_energy": "Te 46%, Ag 34%"}, {"frequency_cm-1": 33, "symmetry": "Ag", "relative_intensity": null, "raman_active": true, "kinetic_energy": "Te 41%, Ba 30%, La 27%"}, {"frequency_cm-1": 41, "symmetry": "Bg", "relative_intensity": null, "raman_active": true, "kinetic_energy": "Te 45%, Ba 29%, La 16%"}, {"frequency_cm-1": 42, "symmetry": "Au (∥ b)", "relative_intensity": 0, "raman_active": false, "kinetic_energy": "Ag 51%, Te 35%"}, {"frequency_cm-1": 44, "symmetry": "Ag", "relative_intensity": null, "raman_active": true, "kinetic_energy": "Te 40%, Ba 30%, Ag 19%"}, {"frequency_cm-1": 52, "symmetry": "Bg", "relative_intensity": null, "raman_active": true, "kinetic_energy": "Te 52%, Ag 29%, La 19%"}, {"frequency_cm-1": 60, "symmetry": "Bu (⊥ b)", "relative_intensity": 0, "raman_active": false, "kinetic_energy": "Ag 46%, Te 40%"}, {"frequency_cm-1": 66, "symmetry": "Ag", "relative_intensity": null, "raman_active": true, "kinetic_energy": "Ag 44%, Te 38%"}, {"frequency_cm-1": 76, "symmetry": "Bu (⊥ b)", "relative_intensity": 9, "raman_active": false, "kinetic_energy": "Ba 62%, Te 20%"}, {"frequency_cm-1": 76, "symmetry": "Ag", "relative_intensity": null, "raman_active": true, "kinetic_energy": "Ag 80%, Te 17%", "motion": "stretches Ag–Te"}, {"frequency_cm-1": 77, "symmetry": "Au (∥ b)", "relative_intensity": 0, "raman_active": false, "kinetic_energy": "Ba 54%, La 19%, Ag 16%"}, {"frequency_cm-1": 81, "symmetry": "Bg", "relative_intensity": null, "raman_active": true, "kinetic_energy": "Ba 58%, La 20%, Ag 18%"}, {"frequency_cm-1": 81, "symmetry": "Ag", "relative_intensity": null, "raman_active": true, "kinetic_energy": "Te 50%, Ba 42%"}, {"frequency_cm-1": 93, "symmetry": "Au (∥ b)", "relative_intensity": 11, "raman_active": false, "kinetic_energy": "Te 60%, Ba 18%, Ag 18%", "motion": "stretches Ag–Te"}, {"frequency_cm-1": 96, "symmetry": "Bu (⊥ b)", "relative_intensity": 35, "raman_active": false, "kinetic_energy": "Ba 63%, Te 28%"}, {"frequency_cm-1": 96, "symmetry": "Au (∥ b)", "relative_intensity": 0, "raman_active": false, "kinetic_energy": "Te 98%"}, {"frequency_cm-1": 96, "symmetry": "Ag", "relative_intensity": null, "raman_active": true, "kinetic_energy": "Ba 46%, Te 41%"}, {"frequency_cm-1": 97, "symmetry": "Bg", "relative_intensity": null, "raman_active": true, "kinetic_energy": "Te 98%"}, {"frequency_cm-1": 103, "symmetry": "Bu (⊥ b)", "relative_intensity": 39, "raman_active": false, "kinetic_energy": "Te 62%, Ag 24%", "motion": "stretches Ag–Te"}, {"frequency_cm-1": 105, "symmetry": "Bu (⊥ b)", "relative_intensity": 17, "raman_active": false, "kinetic_energy": "Te 66%, La 27%"}, {"frequency_cm-1": 105, "symmetry": "Ag", "relative_intensity": null, "raman_active": true, "kinetic_energy": "Te 56%, Ba 24%, La 15%"}, {"frequency_cm-1": 108, "symmetry": "Ag", "relative_intensity": null, "raman_active": true, "kinetic_energy": "Te 83%"}, {"frequency_cm-1": 110, "symmetry": "Bg", "relative_intensity": null, "raman_active": true, "kinetic_energy": "Te 49%, Ag 38%", "motion": "stretches Ag–Te"}, {"frequency_cm-1": 111, "symmetry": "Ag", "relative_intensity": null, "raman_active": true, "kinetic_energy": "Te 68%, Ag 26%", "motion": "stretches Ag–Te"}, {"frequency_cm-1": 113, "symmetry": "Bu (⊥ b)", "relative_intensity": 3, "raman_active": false, "kinetic_energy": "Te 76%, Ag 18%", "motion": "stretches Ag–Te"}, {"frequency_cm-1": 115, "symmetry": "Au (∥ b)", "relative_intensity": 100, "raman_active": false, "kinetic_energy": "Te 46%, La 46%"}, {"frequency_cm-1": 117, "symmetry": "Bg", "relative_intensity": null, "raman_active": true, "kinetic_energy": "Te 51%, La 34%"}, {"frequency_cm-1": 121, "symmetry": "Ag", "relative_intensity": null, "raman_active": true, "kinetic_energy": "Te 82%"}, {"frequency_cm-1": 124, "symmetry": "Bu (⊥ b)", "relative_intensity": 0, "raman_active": false, "kinetic_energy": "Te 70%, Ag 20%", "motion": "stretches Ag–Te"}, {"frequency_cm-1": 130, "symmetry": "Bu (⊥ b)", "relative_intensity": 46, "raman_active": false, "kinetic_energy": "Te 61%, La 36%"}, {"frequency_cm-1": 136, "symmetry": "Ag", "relative_intensity": null, "raman_active": true, "kinetic_energy": "Te 50%, La 45%"}, {"frequency_cm-1": 146, "symmetry": "Ag", "relative_intensity": null, "raman_active": true, "kinetic_energy": "La 64%, Te 33%"}, {"frequency_cm-1": 147, "symmetry": "Bu (⊥ b)", "relative_intensity": 32, "raman_active": false, "kinetic_energy": "La 63%, Te 32%"}]}, "structure": {"cell": {"a": 9.492, "b": 4.59, "c": 10.099, "beta": 103.83}, "sites": [["Ag", "2e", 0.0801, 0.25, 0.0812], ["Ba", "2e", 0.1893, 0.25, 0.7418], ["La", "2e", 0.6763, 0.25, 0.6649], ["Te", "2e", 0.0978, 0.25, 0.3683], ["Te", "2e", 0.5616, 0.25, 0.3337], ["Te", "2e", 0.766, 0.25, 0.9876]], "relaxed_in": "r²SCAN+rVV10", "starting_structure": "a calculated one from the Alexandria database"}, "ground_state": {"method": "r²SCAN+rVV10", "program": "dft", "energy_above_hull_meV_per_atom": 24, "magnetic_order": "none"}, "notes_on_the_results": {"notes": ["The Born charges, as means over directions and each element's atoms, are 0.76 for Ag, 2.88 for Ba, 3.79 for La and −2.48 for Te. A line's dipole needn't follow from the mean Born charges, since their principal values run from 2.37 to 3.51 for Ba, from 2.43 to 4.59 for La and from −3.21 to −1.44 for Te.", "The remaining notes are on the crystal's structure and ground state.", "The crystal lies 24 meV per atom above another structure of this formula, one built by analogy with a form of BaYAgTe₃, in space group Cmcm."]}, "run_times": {"this_property": ["r²SCAN+rVV10 finite-difference Γ-point phonons with their ground state (12 atoms, 60 k-points): 3.9 min on 16 vCPUs (Intel Xeon).", "r²SCAN DFPT permittivity and Born charges with their ground state (12 atoms, 60 k-points, further k-points of its own for the field's response): 97 s on 16 vCPUs (Intel Xeon).", "Together these used 89 vCPU-minutes."]}}